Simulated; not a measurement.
{"material": "amorphous Si₆₈Ca₂₀B₁₂ oxynitride with 60% N", "nominal_atomic_percent": {"B": 5.13, "Ca": 8.55, "N": 34.34, "O": 22.89, "Si": 29.08}, "how_its_cells_were_made": "The learned potential PET-MAD-S 1.6 cooled 6 melts of about 99 atoms (starting temperature 3700 to 4200 K) at 100 to 120 K/ps, with its pressure corrected to DFT's, to 45% of their starting temperature, and then to 300 K in a few ps. VASP, in r²SCAN+rVV10 without spin, then relaxed each glass's atoms and volume at 0 K. Springs kept the hot anions from pairing. So fast a quench leaves more disorder than a real glass has, and the composition may really crystallise or unmix.", "cell": "Number 5 of 6. One cell's values scatter about the glass's.", "atoms_in_the_cell": {"B": 5, "Ca": 9, "N": 35, "O": 24, "Si": 30}, "structure": {"method": "A learned potential's quench, last relaxed in r²SCAN+rVV10 by our DFT code.", "cubic_cell_side_angstrom": 10.827, "positions_angstrom": {"B": [[7.83, 5.88, 1.33], [6.61, 5.99, 5.72], [2.58, 8.23, 3.99], [6.36, 1.72, 10.17], [4.4, 2.49, 0.71]], "Ca": [[1.12, 4.07, 1.14], [8.68, 2.75, 1.15], [6.06, 8.37, 0.22], [9.94, 8.25, 5.45], [8.78, 3.38, 4.62], [4.4, 6.29, 2.27], [8.29, 5.02, 7.7], [1.0, 1.77, 4.06], [8.17, 0.79, 7.43]], "N": [[2.46, 9.88, 7.01], [5.14, 8.73, 7.23], [4.71, 2.61, 4.58], [6.99, 7.26, 5.1], [5.57, 10.8, 4.01], [10.19, 5.14, 9.9], [3.59, 2.31, 8.59], [8.85, 7.16, 8.44], [1.45, 0.63, 9.11], [4.42, 9.75, 1.56], [3.77, 8.91, 4.38], [9.86, 5.89, 4.8], [8.96, 9.86, 1.09], [8.41, 9.13, 3.81], [4.89, 5.67, 0.02], [8.35, 6.48, 2.58], [1.38, 9.01, 4.5], [2.33, 4.95, 9.23], [3.42, 1.39, 0.39], [2.02, 0.15, 2.52], [4.84, 0.64, 6.73], [6.22, 6.46, 7.17], [2.39, 6.51, 0.64], [0.91, 3.24, 8.22], [7.18, 4.63, 1.27], [5.48, 2.79, 10.63], [10.36, 9.61, 7.69], [6.85, 4.67, 5.28], [0.52, 8.51, 2.01], [6.03, 8.06, 2.63], [0.16, 3.41, 5.5], [7.12, 1.85, 5.39], [8.2, 1.07, 2.95], [7.22, 1.01, 0.15], [4.47, 3.51, 1.79]], "O": [[2.25, 3.25, 3.13], [10.45, 10.72, 3.33], [0.54, 10.27, 0.21], [8.03, 9.63, 9.39], [0.44, 1.02, 6.64], [9.55, 0.79, 9.73], [2.95, 0.62, 4.91], [1.64, 5.71, 5.14], [0.33, 5.94, 2.26], [9.19, 2.75, 7.35], [0.11, 5.55, 7.28], [7.9, 9.11, 6.91], [0.22, 2.14, 0.51], [8.06, 6.64, 0.15], [4.03, 10.54, 9.12], [3.07, 4.03, 6.63], [2.51, 7.23, 3.1], [10.37, 7.84, 10.5], [5.63, 3.29, 7.13], [9.71, 4.03, 2.69], [3.95, 4.99, 4.19], [3.9, 7.15, 9.0], [3.67, 6.56, 6.39], [6.3, 1.42, 8.77]], "Si": [[0.23, 5.09, 5.66], [3.11, 5.29, 5.6], [9.75, 5.63, 3.13], [0.92, 10.58, 7.68], [0.95, 9.82, 3.0], [8.98, 8.8, 8.24], [4.64, 7.09, 7.57], [8.9, 10.35, 2.79], [3.81, 3.49, 3.39], [10.44, 9.06, 0.7], [6.64, 8.09, 6.57], [2.58, 3.6, 8.15], [0.57, 4.86, 8.76], [1.42, 7.07, 1.83], [3.06, 1.0, 9.55], [4.13, 10.09, 7.54], [7.48, 7.74, 3.47], [9.39, 6.64, 9.95], [6.07, 3.22, 5.54], [5.07, 1.95, 7.82], [0.26, 0.9, 10.34], [5.69, 4.31, 0.61], [7.03, 0.84, 4.07], [5.0, 9.35, 3.12], [2.63, 9.87, 5.31], [4.56, 0.97, 5.05], [8.38, 10.76, 10.56], [3.36, 6.04, 10.17], [3.26, 0.08, 1.5], [10.78, 2.6, 6.96]]}}, "density": {"method": "The volume that VASP's r²SCAN+rVV10 gave after the learned potential's quench.", "known_error": "It was 4% from the measured density (root mean square) in 45 oxide glasses and dense films.", "g_per_cm3": 2.79}, "thermal_conductivity": {"method": "Calculated by the harmonic theory of Allen and Feldman, in r²SCAN+rVV10 without spin, by our plane-wave PAW DFT code. That relaxed the cell's atoms again at its volume, to 0.003 eV/Å, and found its force constants by perturbation theory, at 500 eV and Γ. They were interpolated to 4×4×4 wavevectors, with the long-ranged forces of the Born charges. A mode's diffusivity sums its couplings to the others by the heat flux, and we gave that sum's delta function a Gaussian's standard deviation of 1.5 meV, which is four spacings of the lower half of the modes. The modes have Bose–Einstein statistics, and the structure is frozen at every temperature. Anharmonicity, the long free paths of sound waves, any electrons' heat and a film's interfaces are left out.", "known_error": "It usually reads low, and it failed its check on films. For about 55 bulk oxide glasses at room temperature, it gave a median 0.8 of the measured value, and 0.65 to 1.1 for eight in ten. About a quarter of those were measured as diffusivities, which we multiplied by our own heat capacities. For 19 oxide and nitride films the median was 0.8 too, but that range was 0.5 to 1.6, and it predicted the changes between one laboratory's films no better than assuming none. In–Zn and In–Ga–Zn oxides read 0.45 to 0.75, and no oxide of Hf or Zr could be checked. Other temperatures are nearly unchecked, and the cold values can be much lower still, as Si₃N₄'s was at 100 K.", "at_300_k_w_per_m_k": 1.06, "along_x_y_and_z_at_300_k_w_per_m_k": [1.04, 1.08, 1.05], "by_temperature_w_per_m_k": {"100 K": 0.467, "150 K": 0.69, "200 K": 0.851, "250 K": 0.968, "300 K": 1.06, "400 K": 1.17, "500 K": 1.25, "600 K": 1.29}}, "dielectric_response": {"method": "Perturbation theory in r²SCAN+rVV10 by our DFT code, on a shifted 2×2×2 mesh, with the ions' part from the harmonic modes at Γ. One soft mode can dominate that part in a cell.", "known_error": "These weren't themselves checked against measurements. In 356 oxide cells both constants were a median 2% above those of a method in VASP, whose static constant erred by about 25% against measured oxides. That one was 1.6 to 1.8 times too high for five of nine films with much La or Zr, and only 0.4 to 0.6 of the four highest measured constants, those of Nb₂O₅, SrTa₂O₆, LaLuO₃ and a bismuth borate.", "electronic_dielectric_constant": 3.4, "static_dielectric_constant": 11.7, "mean_born_charges_e": {"B": 2.01, "Ca": 2.44, "N": -2.27, "O": -1.97, "Si": 3.15}}, "run_times": ["r²SCAN+rVV10 relaxation, perturbation theory with a field and Allen–Feldman sums in our DFT code (103 atoms): 420 s on 16 vCPUs (AMD EPYC)."]}